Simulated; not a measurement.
{"formula": "Ga2AsP", "space_group": "I-42d", "property": "point defect", "of": {"defect": "interstitial As"}, "method": {"name": "r²SCAN supercell at one k-point, searched from several starting structures in PBEsol, corrected for its size, and set against HSE06's band edges", "program": "VASP 6.6.1, with our DFT code for the band edges and the permittivity, and pydefect 0.10.1 for the correction", "known_error": "This sort of defect wasn't checked systematically, but donors' levels deeper than 0.1 eV were 0.4 eV from measured ones on average, and anion vacancies' 0.6 eV, and localised holes were up to 0.8 eV too deep; formation energies were 0.5 eV off for Schottky and Frenkel pairs, nearly all in halides, and a like calculation of neutral oxygen vacancies was 0.8 eV off."}, "notes": ["Charges from +1 to −3 were calculated, in a supercell of 48 atoms whose images lie 10.4 Å apart. There, at one mean-value k-point, away from Γ, VASP relaxed 46 defect structures with PBEsol, and then, with r²SCAN, the best at each charge that the defect held. A relaxation stops, often at its first step in the second functional, once it is predicted to gain under 4 meV more in the first or 8 meV in the second, and that gain is counted. One that runs out of steps may have up to 50 meV left. The size correction (after Kumagai and Oba) uses a static permittivity of 12.3 to 12.4 by axis.", "Each charge's spin was chosen at a k-point that splits degenerate levels, and in PBEsol unless another came close there, so a higher one may be the true one.", "The remaining notes are on the crystal's structure and ground state.", "The gap in r²SCAN is typically 20 to 30% too narrow, by our tests."], "caution": "Some of these results are doubtful; see the notes after them.", "values": {"host_band_gap_eV": 2.05, "stable_charges": [1, 0, -1], "transition_levels": [{"charges": "+1/0", "above_valence_band_eV": null, "below_conduction_band_eV": null}, {"charges": "0/-1", "above_valence_band_eV": 1.03, "below_conduction_band_eV": 1.03}], "formation_energy_with_fermi_level_at_valence_band_top_eV": {"+1": 2.86, "0": 3.65, "-1": 4.67}, "formation_energy_with_fermi_level_in_mid_gap_eV": 3.65, "growth_for_these_energies": {"favours_the_defect": "most", "chemical_potentials_from_elements_at_0_K_eV": {"As": 0.0}, "in_equilibrium_with": ["elemental As"]}, "opposite_growth": {"chemical_potentials_from_elements_at_0_K_eV": {"As": -0.91}, "in_equilibrium_with": ["elemental Ga", "solid GaAs from the Materials Project"], "adds_to_formation_energy_eV": 0.91}, "unpaired_electrons": {"+1": 0, "0": 1, "-1": 0}}, "structure": {"cell": {"a": 5.558, "c": 11.104}, "sites": [["Ga", "8d", 0.2621, 0.25, 0.125], ["As", "4a", 0, 0, 0], ["P", "4b", 0, 0, 0.5]], "relaxed_in": "r²SCAN", "starting_structure": "a calculated one from the Alexandria database"}, "ground_state": {"method": "r²SCAN", "program": "our DFT code", "energy_above_hull_meV_per_atom": 3, "magnetic_order": "none"}, "notes_on_the_results": {"notes": ["Aligned by the mean electrostatic potential, HSE06's valence-band top lies 0.20 eV below r²SCAN's, and its conduction-band bottom 0.22 eV above r²SCAN's, whose gap is 1.63 eV with the supercell's settings. Unless it is said below, a deep level stays put while those edges move, so its depth changes by that edge's shift.", "The level (+1/0) isn't settled, since if the localised hole comes out too deep, it comes out too near the valence band. The crossing (+1/−1) doesn't depend on that, and lies 0.90 eV above the valence-band top. At the level (0/−1) the hole is localised on a single P (one with 2 Ga neighbours), though it is at the point of spreading. Its energy is taken from the orbital that it empties, in the distorted cell with that orbital filled, since r²SCAN would spread it out, and moves with the valence-band top from r²SCAN to HSE06. In our tests holes that spread this far over their neighbours came out 0.2 to 0.3 eV too deep in a cell of the usual size.", "At a charge of −1, it has 4 Ga at 2.41 to 2.46 Å, and one P atom has moved 2.9 Å away from it. At a charge of +1, it has 4 Ga at 2.41 to 2.44 Å, and one P atom has moved 3.7 Å away from it. At a charge of 0 the defect has the localised hole. 33% of its orbital is on one P, with 12% on another P and 8% on one Ga nearby. The first P's 2 bonds to Ga, of 2.25 to 2.29 Å, lengthen by 0.02 Å. The angle between those two bonds opens from 124° to 134°.", "These energies put the crystal 3 meV per atom above its competing phases of other formulas, which is within the functional's error, so it is taken as level with them, which narrows the chemical potentials' range or fixes them.", "The following capture's numbers are only for information, and aren't settled, since the carrier is loosely trapped, and in GaN such a one's emission came out 0.8 eV too low. At a charge of 0 the defect can capture an electron from the conduction-band bottom, which frees 1.03 eV. The atoms then move, and give 0.25 eV to phonons, so the emission peaks at 0.78 eV. Of that relaxation, 0.03 eV is the correction for the cell's size, mostly for the ions' polarisation beyond it. The motion and its forces are only those within the cell. By the forces that set off that motion, the phonons' mean energy is 25 meV. That makes the band 0.18 eV wide at half its height in the cold, and 0.28 eV at 300 K. The classical barrier to capture and the Huang–Rhys factor are too sensitive to the small forces that were left on the initial structure to be given. Any error in HSE06's gap passes into these energies. Stiff modes rule the phonons' mean energy, so a Huang–Rhys factor made from it would be a lower bound. In our tests in GaN, this method's emission peaks were 0.15 to 0.9 eV too low.", "At charges of +1, −1 and −3, 14 of the structures began with this As exchanged with a nearby P. Low-lying results were relaxed at neighbouring charges too. The promising ones were relaxed with r²SCAN too, and were to count only where they lay over 0.05 eV below the best other structure. In VASP's runs with r²SCAN, those led to a lower structure than the rest of the search did, by 0.15 eV at +1, 0.30 eV at −1 and 0.56 eV at −3. At +1, −1 and −3 this As has taken the place of one P, and lies 0.06 to 0.24 Å from that site. So the defect is there really As on P's site, with an interstitial P 3.16 to 4.11 Å away. At +1 that P has 1 Ga at 2.22 Å and 2 As at 2.30 to 2.33 Å. At −1 that P is bonded to one of the host's P, at 2.13 Å. No barrier between the forms was calculated, so a higher one may persist, with other levels. With a shallow or a trapped carrier, the defect keeps the form that it has at the charge which binds that carrier. The distortions that might trap a carrier at −1 were sought only on the As and the atoms nearest it, which needn't include the displaced P. Once this As has the site of one P, and that atom lies about 4.3 Å away or more, the two are taken as separate defects, and aren't counted here. Those may together cost less.", "Where this defect's charge is +1, −1 or −3, an atom has left its site, or a carrier lies some way off, so the defect has no clear centre. The size correction's point charge is then put at whichever of several places, among the defect's parts, makes the correction largest. One point charge describes so extended a defect only roughly, so those energies and their levels are less sure.", "These numbers aren't settled, and are only for information. Counted from the valence-band top, the runs put the level (+1/0) at 0.78 eV.", "With the Fermi level at the valence-band top, the formation energy is 7.97 eV at a charge of −2 and 10.34 eV at −3. By these runs those charges are never stable, and in a larger cell the defect may not keep them.", "The charge 0 is stable by only 0.12 eV, which is within this method's error, so it may not be stable at all. Only its likeliest places were calculated, so a lower one may have been missed. Only the nearest neighbours are listed, so longer bonds may be left out.", "Any figure here that rests on the energy at a charge of −3 may be only rough. The size correction takes the defect for one point charge, which fits at least one of its states there poorly.", "The remaining notes are on the crystal's structure and ground state.", "An estimate puts this formula's other structure higher. It rests on a stored DFT result in our DFT code's r²SCAN+rVV10, shifted by a fit to the scale of our DFT code's r²SCAN. Only the shift depends on a structure that a learned potential relaxed."]}, "run_times": {"this_property": ["Our DFT code, r²SCAN single point (8 atoms, 75 k-points): 8 s on 4 vCPUs (Intel Xeon).", "Our DFT code, HSE06 single point with band energies (8 atoms, 75 k-points, bands at 3 k-points): 26 s on 16 vCPUs (AMD EPYC).", "Our DFT code, r²SCAN single point with band energies (8 atoms, 147 k-points, bands at 4 k-points): 10 s on 4 vCPUs (Intel Xeon).", "Our DFT code, r²SCAN DFPT Γ-point phonons, permittivity and Born charges with their ground state (8 atoms, 5×5×5 k-mesh, 8×8×8 k-mesh for the density and further k-points of its own for the field's response): 42 s on 16 vCPUs (AMD EPYC).", "pydefect, finite-size charge corrections, 53 runs: 2 to 4 s each on 4 vCPUs, summing to 2.4 min.", "Its runs, timed or not, include those on the perfect crystal, and any on an element, but not those behind its hull of competing phases."]}}